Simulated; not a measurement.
{"reaction": "[Ag(C₃H₄N₂)(OH)] + C₃H₃N₂⁻ ⇌ [Ag(C₃H₃N₂)₂]⁻ + H₂O", "what": "Binding of C₃H₃N₂⁻, to give Ag(I) with 2 × pyrazole, at a net charge of −1", "ligand": {"name": "pyrazole", "as_a_neutral_molecule": "C₃H₄N₂", "SMILES_without_its_movable_protons,_and_with_its_donors_numbered": "c1cc[n-:1][n:2]1"}, "about": "An equilibrium in water at 25 °C and infinite dilution, of the sort that decides what wet etches, cleans and polishes dissolve and keep in solution. A complex here has one central atom, and is given in its lowest form found, with whatever number of bound waters that has. Ions and ligands are crossed to fill series, so many of these species would really precipitate, polymerise or react further, or form too slowly to be seen, and none of that is considered.", "series": ["Binding of C₃H₃N₂⁻, to give M(I) with 2 × pyrazole, at a net charge of −1", "Binding of L, with a charge of −1, to give Ag(I) with 2 × L, at a net charge of −1", "Binding of C₃H₃N₂⁻, to give Ag(I) with n × pyrazole, at a net charge of +1 − n"], "method": {"solvent": "There are two models of the water, both inside a continuum. The fuller one gives each solute 12 explicit outer waters, beyond any that are bound to its centre. The other has no outer waters. The continuum has no hydrogen bonds, and hydrates small or highly charged ions too weakly, so without outer waters a reaction that neutralises charge is often too favourable by many powers of ten.", "structures": "The learned potential OrbMol-v2, with a cheap continuum and corrections from DFT, searched the number of bound waters, the donors, the protons' places, the shape and the conformation. The lowest forms were then relaxed in B3LYP-D4 by PySCF, in C-PCM water with SMD's radii, with def2-SVP on H to F, def2-TZVP on heavier atoms (less the main groups' f functions), and diffuse functions on N, chalcogens and halogens. They were ranked by their free energy in ωB97M-V, the main method, less 8 kJ/mol for each bound water, which is our estimate of its gain from outer waters. The lowest was given outer waters, as were any close second and any likely form with one or two more bound waters, which may last only among outer ones. The lowest of those was then taken, by that method and the potential's vibrations, or by DFT's own where those were in doubt. It's used in every method. The model with no outer waters uses the form from which that cluster was begun, which needn't be its own lowest. Except under its clusters, a species is described below as it is with no outer waters.", "outer_waters": "The learned potential searched about 250 arrangements of the outer waters on that form, and B3LYP-D4 relaxed the whole of the likeliest cluster in which the solute keeps its protons and ligands. Its vibrations are from one-sided differences of DFT's forces, less the potential's estimate of their anharmonic error. A solute X has the chemical potential of X(H₂O)₁₂, less that of (H₂O)₁₂ at a twelfth of the liquid's concentration. One minimum so stands for the liquid's many arrangements. Bound waters may come off as it relaxes, which leaves more than 12 outer ones, and those further ones are subtracted at water's own chemical potential. The solute's conformation isn't searched again among the waters, so it may keep an inner hydrogen bond that they would really open. A free ligand, or an ion with only water's ligands, usually has the mean of two or three independent searches. Any CCSD(T) value with outer waters is ωB97M-V's, plus what CCSD(T) changes in the reaction without them, in which each proton is for this counted as H₃O⁺ less H₂O. There is none if a species has another form among the waters.", "free_energies": "All methods share the terms for nuclear motion: a rigid rotor with B3LYP-D4's unscaled harmonic vibrations, from differences of its forces, with Grimme's free-rotor entropy for modes under about 100 cm⁻¹. Small imaginary wavenumbers, which waters' nearly free turns often give, count as real. The terms include the spin's multiplicity and the symmetry number, which for a complex and its clusters is that of its donors on the nearest ideal polyhedron, halved if it's chiral and its ligand isn't. A linear complex has the whole molecule's, if that is larger. Other forms, conformers and orbital degeneracy aren't counted. Solutes are at 1 mol/L, and water is the pure liquid.", "energies": "Final energies are single points by PySCF, in the def2-TZVPD basis with density fitting, in SMD's continuum of water at 25 °C, with SMD18's radii for Br and I and at least 2 Å for each metal. Elements past Kr have def2's scalar-relativistic core potentials, and there is no other relativity, no spin–orbit coupling and no counterpoise correction. The second continuum is C-PCM, with 1.2 times the van der Waals radii (1.32 Å for H, and at least 2.4 Å for metals) and no surface tensions. The values in a vacuum are on the same structures. There most ions with two or more negative charges don't bind their last electrons, which only the basis holds in. CCSD(T) is a composite estimate of its basis limit in a vacuum, with ωB97M-V's solvation energy added: Hartree–Fock in quadruple zeta, MP2's correlation extrapolated from triple and quadruple zeta (both by PySCF), and Psi4's DLPNO-CCSD(T) less its local MP2 in triple zeta, with its normal cut-offs, but for a tight one on pairs and looser ones on triples. The bases are jun-cc-pV(n+d)Z for H, B to F and Al to Cl, cc-pwCVnZ for the d block, and aug-cc-pwCVnZ less its highest diffuse shell for the heavier p block, with core potentials from Cu on. The d block's outer cores and the heavier p block's d shells are correlated, and other cores are frozen. On 14 small reactions of ours, the local approximation was 0.014 eV (0.6% of their mean size) from canonical CCSD(T) on average, and at most 0.04 eV (3%), and bound every complex a little too weakly.", "water": "With outer waters, a water molecule's chemical potential is the step from (H₂O)₁₂ to (H₂O)₁₃, by the means of about 16 searches of each. Without them, it's that of one molecule in the continuum, at 55.34 mol/L.", "properties": "Charges, spins and Wiberg's bond orders are of ωB97M-V's orbitals in SMD, in intrinsic atomic orbitals that are built on the free atoms' Hartree–Fock orbitals. The frontier levels are that calculation's too, where the lowest empty one is often a diffuse state, and the dipole is about the centre of mass.", "tests": "Of 464 species that were searched again with twice the starts, 13 came out over 14 kJ/mol lower with outer waters, which is 2.5 powers of ten in a constant, and 13 as much higher. The largest fall was 25 kJ/mol. Of 925 searches of outer waters on ions that had several, 1 ended over 25 kJ/mol above their middle one, or the lower of two. Such a stray is left out, but wouldn't be noticed in a complex with a ligand, which nearly always has only one. In 189 reactions with no outer waters, ωB97M-V/def2-QZVPPD was 2.9 kJ/mol from the main method on average (4.2% of their free energies' mean size). In 189 reactions with no outer waters, ωB97M-V by Psi4 was 0.9 kJ/mol from the main method on average (1.3% of their free energies' mean size).", "runs": "The runs below include those on rival forms, whose warnings needn't apply to the forms that are used."}, "results": [{"model": "with 12 outer waters", "equation": "[Ag(C₃H₄N₂)(OH)] + C₃H₃N₂⁻ ⇌ [Ag(C₃H₃N₂)₂]⁻ + H₂O", "known_error": "Against 553 binding constants that were measured, or follow from measured constants, ωB97M-V's values with 12 outer waters were 2.5 powers of ten off on average (50% of their mean size), with a mean error of +1.8. The other methods' average misses were: PBE0-D3(BJ) 3.3, r²SCAN-D4 2.9, CCSD(T) 2.5 (on 131). Between like-charged cases that differ only in the ion or the ligand, the 2741 changes were off by 67% of their measured mean size, and 92% of the 1754 of a power of ten or more had the right sign. Within one oxidation state, the 2708 changes were off by 67% of their measured mean size, and 92% of the 1736 of a power of ten or more had the right sign. The check of ωB97M-V, whose marks were 2 powers of ten, 50% and 85%, was missed. For the 270 with a ligand that we class, like this one, as binding by one donor, the mean error was +0.3, with a standard deviation of 1.9. For the 16 with this case's charges, the mean error was −0.1, with a standard deviation of 2.0. For the 23 with this ion, the mean error was +0.3, with a standard deviation of 2.7. Too few have this ligand to give an error for those.", "scatter": "Independent searches of one solute's outer waters scatter by about 6 kJ/mol, which here is a standard deviation of about 1.5 in the value.", "log₁₀ K of binding": {"ωB97M-V": 6.3, "PBE0-D3(BJ)": 5.7, "r²SCAN-D4": 5.3, "CCSD(T)": 7.2}, "agreement": "The 4 methods agree in sign, and span 1.9, or 30% of ωB97M-V's value. They share the structures and the model of the water, whose errors aren't in that spread."}, {"model": "with no outer waters", "equation": "[Ag(C₃H₄N₂)(OH)] + C₃H₃N₂⁻ ⇌ [Ag(C₃H₃N₂)₂]⁻ + H₂O", "known_error": "Against 553 binding constants that were measured, or follow from measured constants, ωB97M-V's values with no outer waters were 9.3 powers of ten off on average (185% of their mean size), with a mean error of +9.3. The other methods' average misses were: PBE0-D3(BJ) 10.0, r²SCAN-D4 10.1, LC-ωPBE-D3(BJ) 10.4, CCSD(T) 9.1 (on 188). Between like-charged cases that differ only in the ion or the ligand, the 2741 changes were off by 121% of their measured mean size, and 93% of the 1754 of a power of ten or more had the right sign. Within one oxidation state, the 2708 changes were off by 120% of their measured mean size, and 93% of the 1736 of a power of ten or more had the right sign. The check of ωB97M-V, whose marks were 2 powers of ten, 50% and 85%, was missed. For the 270 with a ligand that we class, like this one, as binding by one donor, the mean error was +6.9, with a standard deviation of 5.1. For the 16 with this case's charges, the mean error was +8.7, with a standard deviation of 4.2. For the 23 with this ion, the mean error was +4.9, with a standard deviation of 3.1. Too few have this ligand to give an error for those.", "log₁₀ K of binding": {"ωB97M-V": 9.9, "PBE0-D3(BJ)": 10.4, "r²SCAN-D4": 10.3, "LC-ωPBE-D3(BJ)": 9.9, "CCSD(T)": 10.8}, "agreement": "The 5 methods agree in sign, and span 0.9, or 9% of ωB97M-V's value. They share the structures and the model of the water, whose errors aren't in that spread.", "in_another_continuum": {"ωB97M-V in C-PCM": 12.2}}], "free_energy's_parts_kJ_per_mol": {"ωB97M-V energy in a vacuum": -204.4, "ωB97M-V SMD solvation": 131.9, "B3LYP-D4 nuclear motion, with spin and symmetry": 16.0, "total with no outer waters": -56.5, "ωB97M-V change to the model with outer waters": 20.4, "total with 12 outer waters": -36.1}, "species": [{"species": "[Ag(C₃H₄N₂)(OH)]", "spin": "singlet", "coordination_number": 2, "shape": "linear", "opposite_each_other": ["OH and ring N of C₃H₄N₂"], "bonds_to_the_centre": [{"donor": "ring N of C₃H₄N₂", "B3LYP-D4_lengths_Å": [2.099], "ωB97M-V_bond_orders": [0.28]}, {"donor": "OH", "B3LYP-D4_lengths_Å": [2.067], "ωB97M-V_bond_orders": [0.32]}], "ωB97M-V_charges_e": {"Ag": 0.65, "C₃H₄N₂": 0.16, "OH": -0.8}, "the_ligands'_movable_protons_are_on": {"ring N": 1}, "most_positive_proton": {"on": "N", "ωB97M-V_charge_e": 0.377, "B3LYP-D4_bond_length_Å": 1.018}, "ωB97M-V_levels_eV": {"highest filled": -9.378, "lowest empty": 0.803}, "ωB97M-V_dipole_D": 12.13, "ωB97M-V_SMD_solvation_energy_kJ_per_mol": -98.1, "CCSD_T1_diagnostic": 0.0156, "B3LYP-D4_zero_point_energy_kJ_per_mol": 222.2, "symmetry_number": 1, "searched": {"relaxations by the learned potential": 352, "constitutions ranked by DFT": 21, "forms that DFT began to relax": 14}, "other_forms": [{"form": "[Ag(C₃H₃N₂)(H₂O)]", "spin": "singlet", "shape": "linear", "donors": {"ring N of C₃H₃N₂": 1, "H₂O": 1}, "free_energy_above_it_with_no_outer_waters_kJ_per_mol": {"ωB97M-V": 5.9, "PBE0-D3(BJ)": 10.3, "r²SCAN-D4": 14.3, "LC-ωPBE-D3(BJ)": 13.4}}], "forms_compared_with_outer_waters": {"about": "Each is from its own search, and as DFT left it. Their free energies are by ωB97M-V and the learned potential's vibrations, and are unsure by about 10 kJ/mol. ", "forms": [{"form": "[Ag(C₃H₄N₂)(OH)]", "spin": "singlet", "shape": "linear", "donors": {"ring N of C₃H₄N₂": 1, "OH": 1}, "the_ligands'_movable_protons_are_on": {"ring N": 1}, "free_energy_kJ_per_mol": 0}, {"form": "[Ag(C₃H₃N₂)(H₂O)]", "spin": "singlet", "shape": "linear", "donors": {"ring N of C₃H₃N₂": 1, "H₂O": 1}, "free_energy_kJ_per_mol": 22}]}, "its_clusters_with_outer_waters": [{"hydrogen_bonds_given_to_the_outer_waters": 1, "hydrogen_bonds_taken_from_them": 2, "ωB97M-V_charge_on_them_e": -0.14, "B3LYP-D4_bonds_to_the_centre_Å": {"ring N of C₃H₄N₂": [2.096], "OH": [2.086]}, "ωB97M-V_chemical_potential_less_that_with_no_outer_waters_kJ_per_mol": -12.5}]}, {"species": "C₃H₃N₂⁻", "spin": "singlet", "ωB97M-V_most_negative_donor's_charge_e": -0.42, "ωB97M-V_levels_eV": {"highest filled": -8.296, "lowest empty": 1.529}, "ωB97M-V_dipole_D": 5.04, "ωB97M-V_SMD_solvation_energy_kJ_per_mol": -266.8, "CCSD_T1_diagnostic": 0.0121, "B3LYP-D4_zero_point_energy_kJ_per_mol": 150.2, "symmetry_number": 2, "searched": {"relaxations by the learned potential": 132, "constitutions ranked by DFT": 1, "forms that DFT began to relax": 1}, "its_clusters_with_outer_waters": [{"hydrogen_bonds_given_to_the_outer_waters": 0, "hydrogen_bonds_taken_from_them": 4, "ωB97M-V_charge_on_them_e": -0.35, "ωB97M-V_chemical_potential_less_that_with_no_outer_waters_kJ_per_mol": -16.6}, {"hydrogen_bonds_given_to_the_outer_waters": 0, "hydrogen_bonds_taken_from_them": 4, "ωB97M-V_charge_on_them_e": -0.35, "ωB97M-V_chemical_potential_less_that_with_no_outer_waters_kJ_per_mol": -19.3}, {"hydrogen_bonds_given_to_the_outer_waters": 0, "hydrogen_bonds_taken_from_them": 4, "ωB97M-V_charge_on_them_e": -0.35, "ωB97M-V_chemical_potential_less_that_with_no_outer_waters_kJ_per_mol": -20.1}]}, {"species": "[Ag(C₃H₃N₂)₂]⁻", "spin": "singlet", "coordination_number": 2, "shape": "linear", "bonds_to_the_centre": [{"donor": "ring N of C₃H₃N₂", "B3LYP-D4_lengths_Å": [2.074, 2.074], "ωB97M-V_bond_orders": [0.32, 0.32]}], "ωB97M-V_charges_e": {"Ag": 0.6, "C₃H₃N₂, on average": -0.8}, "ωB97M-V_levels_eV": {"highest filled": -8.635, "lowest empty": 1.172}, "ωB97M-V_dipole_D": 3.33, "ωB97M-V_SMD_solvation_energy_kJ_per_mol": -202.3, "CCSD_T1_diagnostic": 0.0127, "B3LYP-D4_zero_point_energy_kJ_per_mol": 312.4, "symmetry_number": 2, "searched": {"relaxations by the learned potential": 220, "constitutions ranked by DFT": 9, "forms that DFT began to relax": 9}, "B3LYP-D4_harmonic_wavenumbers_cm⁻¹": "3 35 38 111 124 191 199 205 297 635 635 693 696 757 760 847 849 891 893 925 925 948 949 1042 1042 1064 1067 1178 1181 1182 1183 1290 1290 1396 1397 1442 1443 1524 1525 3211 3211 3228 3228 3250 3250", "B3LYP-D4_atoms_Å": "Ag 0.000 0.000 0.000; C -2.821 0.000 -3.068; C -2.243 1.235 -3.422; C -1.239 1.410 -2.469; N -1.240 0.348 -1.625; N -2.214 -0.525 -1.990; H -3.648 -0.530 -3.546; H -2.513 1.897 -4.242; H -0.525 2.224 -2.340; C 2.095 -0.084 3.602; C 2.793 -1.160 3.021; C 2.208 -1.286 1.760; N 1.240 -0.347 1.626; N 1.165 0.397 2.760; H 2.224 0.361 4.591; H 3.598 -1.754 3.449; H 2.423 -1.985 0.951", "its_clusters_with_outer_waters": [{"hydrogen_bonds_given_to_the_outer_waters": 0, "hydrogen_bonds_taken_from_them": 6, "ωB97M-V_charge_on_them_e": -0.36, "B3LYP-D4_bonds_to_the_centre_Å": {"ring N of C₃H₃N₂": [2.081, 2.082]}, "ωB97M-V_chemical_potential_less_that_with_no_outer_waters_kJ_per_mol": -19.8}], "the_first_cluster's_B3LYP-D4_atoms_Å": "Ag 0.000 0.000 0.000; C -2.361 2.270 -2.554; C -2.041 1.325 -3.541; C -1.251 0.390 -2.867; N -1.127 0.763 -1.574; N -1.807 1.926 -1.378; H -2.963 3.176 -2.633; H -2.337 1.319 -4.588; H -0.776 -0.521 -3.231; C 1.140 -1.468 3.717; C 2.445 -1.499 3.203; C 2.308 -0.994 1.906; N 1.011 -0.685 1.686; N 0.286 -0.981 2.799; H 0.777 -1.770 4.700; H 3.354 -1.836 3.696; H 3.057 -0.832 1.133; O -0.685 3.160 3.808; H -1.169 2.307 3.699; H -1.110 3.777 3.168; O 1.390 2.450 2.047; H 0.705 2.679 2.717; H 1.340 1.482 1.966; O -3.024 2.151 1.106; H -2.554 2.073 0.228; H -2.485 1.640 1.754; O -1.890 4.587 1.717; H -2.452 3.792 1.542; H -1.148 4.449 1.077; O 0.042 3.731 -0.069; H -0.585 3.104 -0.499; H 0.540 3.198 0.591; O -3.923 -1.086 3.376; H -3.287 -1.714 2.938; H -4.317 -1.567 4.118; O -2.053 -2.457 1.966; H -2.318 -2.096 1.088; H -1.254 -1.946 2.236; O -3.256 6.893 1.098; H -2.770 6.054 1.295; H -3.550 6.795 0.180; O -4.909 0.122 1.038; H -4.330 0.922 1.038; H -4.722 -0.301 1.904; O -1.817 0.764 3.191; H -1.077 0.106 3.060; H -2.594 0.223 3.444; O 1.456 3.383 5.545; H 2.218 3.122 5.006; H 0.693 3.329 4.926; O -3.136 -1.431 -0.415; H -2.540 -0.790 -0.841; H -3.815 -0.874 0.041"}], "run_times": ["a search by a learned potential (OrbMol-v2, with a cheap continuum), with single points and forces by B3LYP-D4 in C-PCM water in PySCF, 2 runs (15 to 18 atoms): 231 to 282 s each on 8 vCPUs (AMD EPYC).", "relaxation of the likeliest forms by B3LYP-D4 in C-PCM water, in PySCF, 3 runs (15 to 23 atoms): 294 to 901 s each on 8 vCPUs (AMD EPYC, Intel Xeon).", "a search by a learned potential (OrbMol-v2, with a cheap continuum), with single points by B3LYP-D4 in C-PCM water in PySCF, 2 runs (3 to 8 atoms): 18 to 70 s each on 8 vCPUs (AMD EPYC).", "relaxation of the likeliest forms by B3LYP-D4 in C-PCM water, in PySCF, 2 runs (3 to 8 atoms): 17 to 24 s each on 4 vCPUs (AMD EPYC).", "vibrations by B3LYP-D4 in C-PCM water, in PySCF, 4 runs (3 to 12 atoms): 5 to 355 s each on 4 vCPUs (AMD EPYC).", "def2-TZVPD single points in PySCF, in four functionals in SMD water, and in ωB97M-V also in C-PCM and a vacuum, 7 runs (3 to 17 atoms): 11 to 489 s each on 4 vCPUs (AMD EPYC, Intel Xeon).", "a search for forms with more bound waters by a learned potential (OrbMol-v2, with a cheap continuum), with single points by B3LYP-D4 in C-PCM water in PySCF, 2 runs (18 to 23 atoms): 86 to 134 s each on 8 vCPUs (AMD EPYC).", "a search of outer waters by a learned potential (OrbMol-v2, with a cheap continuum), 8 runs (44 to 59 atoms): 581 to 1,517 s each on 32 vCPUs (AMD EPYC, Intel Xeon).", "relaxation with outer waters by B3LYP-D4 in C-PCM water, in PySCF, 8 runs (44 to 59 atoms): 412 to 1,600 s each on 16 vCPUs (AMD EPYC, Intel Xeon).", "def2-TZVPD single points in PySCF, in three functionals in SMD water, 6 runs (44 to 54 atoms): 518 to 1,078 s each on 16 vCPUs (AMD EPYC, Intel Xeon).", "vibrations with outer waters by B3LYP-D4 in C-PCM water, in PySCF, 7 runs (44 to 53 atoms): 1,000 to 2,674 s each on 32 vCPUs (AMD EPYC, Intel Xeon).", "a search by a learned potential (OrbMol-v2, with a cheap continuum), with single points and forces by B3LYP-D4 in C-PCM water in PySCF (23 atoms): 451 s on 16 vCPUs (AMD EPYC).", "vibrations by B3LYP-D4 in C-PCM water, in PySCF (17 atoms): 293 s on 16 vCPUs (AMD EPYC).", "def2-TZVPD single points in PySCF, in three functionals in SMD water, 2 runs (53 to 59 atoms): 892 to 1,200 s each on 32 vCPUs (AMD EPYC)."]}